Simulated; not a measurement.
{"formula": "Cs5H2F3", "space_group": "C2/m", "property": "relaxed structure and formation energy", "method": {"name": "r²SCAN+rVV10", "program": "dft"}, "notes": ["A learned potential took the relaxation's first steps, and DFT finished it. No distortion of lower symmetry was looked for, except any that an order of spins or orbitals brings, so the crystal may be unstable against one.", "The hull is built from a list of measured and predicted phases of these elements, in the same method. Most of those were relaxed by a learned potential and then loosely by DFT, which in a few left the potential's cell as it was.", "The formation energy leaves out zero-point energy, which matters with so much hydrogen.", "A label such as Cs1 counts that element's sites, in the structure's order.", "The formation energy is relative to bcc Cs, H₂ molecules and F₂ molecules.", "Our list of phases has no other structure of this formula, so none was compared.", "The gap in r²SCAN+rVV10 is typically 20 to 30% too narrow, by our tests."], "values": {"formation_energy_eV_per_atom": -1.838, "energy_above_hull_meV_per_atom": 34, "cohesive_energy_eV_per_atom": 2.96, "band_gap_eV": 3.52, "gap_is_direct": false, "least_direct_gap_eV": 3.7, "density_g_per_cm3": 4.11, "volume_Å3_per_atom": 29.2, "magnetic_order": "none", "dimensions_of_bonding": 3, "is_polar": false, "nearest_neighbours_Å": {"Cs–F": 2.83, "Cs–H": 3.27}, "neighbours": {"Cs1": "2 F at 2.84 Å (180° apart) and 4 H at 3.29 Å [CsF₂H₄ octahedron, uneven bonds, angles 79 to 101°]", "Cs2": "3 F (1 at 2.90 and 2 at 3.00 Å) and 3 H (2 at 3.27 and 1 at 3.28 Å) [CsF₃H₃ octahedron, uneven bonds, angles 80 to 97°]", "Cs3": "4 F (2 at 2.83, 1 at 2.96 and 1 at 2.98 Å) and 2 H at 3.35 Å [CsF₄H₂ octahedron, uneven bonds, angles 78 to 96°]", "H": "7 Cs at 3.27 to 3.35 Å", "F1": "6 Cs (2 at 2.96 and 4 at 3.00 Å)", "F2": "5 Cs at 2.83 to 2.98 Å"}, "shortest_distances_of_other_pairs_Å": {"Cs–Cs": 3.8}, "lowest_mixture_of_other_formulas": [{"formula": "CsF", "space_group": "Fm-3m", "share_of_atoms": 0.6, "formation_energy_eV_per_atom": -2.919, "structure_is_from": "the Materials Project"}, {"formula": "CsH", "space_group": "Pm-3m", "share_of_atoms": 0.4, "formation_energy_eV_per_atom": -0.3, "structure_is_from": "the Materials Project"}], "energy_above_that_mixture_meV_per_atom": 34}, "structure": {"cell": {"a": 15.539, "b": 4.211, "c": 11.045, "beta": 126.08}, "sites": [["Cs", "2a", 0, 0, 0], ["Cs", "4i", 0.0935, 0, 0.4154], ["Cs", "4i", 0.299, 0, 0.1941], ["H", "4i", 0.3327, 0, 0.7334], ["F", "2d", 0, 0.5, 0.5], ["F", "4i", 0.1135, 0, 0.8721]], "relaxed_in": "r²SCAN+rVV10", "before_relaxation": {"source": "a calculated one from the Alexandria database", "space_group": "C2/m", "cell": {"a": 15.756, "b": 4.375, "c": 11.308, "beta": 125.64}, "sites": [["Cs", "2a", 0, 0, 0], ["Cs", "4i", 0.0937, 0, 0.4131], ["Cs", "4i", 0.3018, 0, 0.1934], ["H", "4i", 0.3315, 0, 0.7328], ["F", "2d", 0, 0.5, 0.5], ["F", "4i", 0.1132, 0, 0.8717]]}}, "notes_on_the_results": {"notes": ["The CsH in the mixture lies 7 meV per atom below a measured form, which is in space group Fm-3m (COD 9008622).", "The relaxed crystal is itself among the listed phases, one from Alexandria.", "No moments survive from a start with parallel spins.", "The band gap is indirect, from the zone-boundary point k = (0.5, 0.5, −0.5) to the zone-boundary point k = (1, 0, 0). The least direct gap lies at the zone-boundary point k = (1, 0, 0). Here k is in the reciprocal axes of the conventional cell."], "on_the_method": {"known_error": "On compounds with a large volume per atom in our tests, it missed measured formation enthalpies by 0.06 eV per atom and volumes by 1.7% on average. Its competing phases and elements may have used any of our builds. Put on one zero, their energies agreed within 0.13 meV per atom in nine of ten, but about one magnetic run in fifty ended in another state."}}, "run_times": {"relaxation_and_ground_state": ["The learned potential PET-MAD, first guess at the structure, which DFT may not use (10 atoms): 17 s on 4 vCPUs (AMD EPYC).", "r²SCAN+rVV10 single point (10 atoms, 36 k-points, spin-polarised): 25 s on 4 vCPUs (Intel Xeon).", "r²SCAN+rVV10 relaxation, 2 runs (10 atoms): 4 s (36 k-points, 6 steps) and 11 s (135 k-points, 2 steps) on 16 vCPUs.", "r²SCAN+rVV10 single point with band energies (10 atoms, 36 k-points, bands at 88 k-points): 11 s on 16 vCPUs (Intel Xeon).", "r²SCAN+rVV10 single point with band energies (10 atoms, 36 k-points, bands at 28 k-points): 22 s on 4 vCPUs (Intel Xeon).", "Together these used 11 vCPU-minutes."]}}